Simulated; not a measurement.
{"formula": "C18H32CuN2O8P2", "space_group": "P-1", "property": "relaxed structure and formation energy", "method": {"name": "r²SCAN+rVV10", "program": "dft", "known_error": "On molecular and organic crystals with hydrogen in our tests, none with a Hubbard U, it put 14 formation energies 0.1 eV per atom below their measured enthalpies, and made volumes 5% too small, on average. Its competing phases and elements may have used any of our builds. Put on one zero, their energies agreed within 0.13 meV per atom in nine of ten, but about one magnetic run in fifty ended in another state."}, "notes": ["The hull is built from a list of measured and predicted phases of these elements, in the same method. Most of those were relaxed by a learned potential and then loosely by DFT, which in a few left the potential's cell as it was.", "In our tests the cohesive energies of 22 transition metals missed by 0.4 eV per atom on average, and a compound carries its elements' errors in proportion.", "The formation energy leaves out zero-point energy, which matters with so much hydrogen.", "An organic compound can lie far above the hull and still keep, since its bonds change only over high barriers.", "The groups are judged by their atoms' distances, and leave out bonds to metals.", "A label such as H1 counts that element's sites, in the structure's order.", "The formation energy is relative to N₂ molecules, H₂ molecules, fcc Cu, graphite, black P (measured enthalpies usually start from red P or else from white P, which lies higher) and O₂ molecules.", "Our list of phases has no other structure of this formula, so none was compared.", "r²SCAN binds monovalent Cu in oxides too weakly against divalent Cu and the metal, by about 0.1 eV for each Cu atom in our test against measurement. So it makes Cu₂O unstable against CuO and Cu, though the real one is stable.", "Without a U, the gap in r²SCAN+rVV10 of a compound with moments on an open d shell can be several times too narrow.", "r²SCAN+rVV10 can choose the wrong magnetic order, or give one to a crystal that really has none."], "caution": "Some of these results are doubtful; see the notes after them.", "values": {"formation_energy_eV_per_atom": -0.469, "energy_above_hull_meV_per_atom": 127, "cohesive_energy_eV_per_atom": 4.55, "band_gap_eV": 1.84, "gap_is_direct": false, "least_direct_gap_eV": 1.86, "density_g_per_cm3": 1.61, "volume_Å3_per_atom": 8.66, "magnetic_order": "ferromagnetic", "kind_of_order_is_decided_in_this_method": false, "net_moment_μB_per_formula_unit": 1.0, "covalent_groups_of_non_metals_per_formula_unit": {"C10H8N2": 1, "C4H10O3P": 2, "H2O": 2}, "dimensions_of_bonding": 1, "is_polar": false, "nearest_neighbours_Å": {"H–O": 0.97, "H–C": 1.08, "N–C": 1.34, "C–C": 1.38, "P–O": 1.52, "Cu–O": 1.97}, "neighbours": {"N": "2 C at 1.34 Å (118° apart) and 1 Cu at 2.00 Å", "H1, H2, H3, H5, H6, H7, H9, H10, H11, H12, H14, H15 and H16": "1 C at 1.08 to 1.10 Å", "H4": "1 O at 0.98 Å, facing 1 O at 1.74 Å (O–H···O 165°)", "H8": "1 O at 0.97 Å, facing 1 O at 1.88 Å (O–H···O 174°)", "H13": "1 O at 1.03 Å, facing 1 O at 1.50 Å (O–H···O 178°)", "Cu": "4 O (2 at 1.97 and 2 at 2.48 Å) and 2 N at 2.00 Å [CuO₄N₂ octahedron, uneven bonds, angles 86 to 94°]", "C1, C5 and C6": "3 H at 1.09 to 1.10 Å and 1 C at 1.53 Å", "C2 and C7": "1 H at 1.08 Å, 1 N at 1.34 Å and 1 C at 1.38 Å (N–C–C 122 to 123°)", "C3": "3 C at 1.53 Å and 1 P at 1.82 Å", "C4 and C9": "1 H at 1.08 Å and 2 C at 1.38 to 1.40 Å (C–C–C 120°)", "C8": "3 C (2 at 1.40 and 1 at 1.48 Å)", "P": "3 O (2 at 1.52 and 1 at 1.59 Å) and 1 C at 1.82 Å", "O1": "2 H at 0.97 and 0.98 Å (105° apart) and 1 Cu at 2.48 Å", "O2": "1 P at 1.52 Å and 1 Cu at 1.97 Å (P–O–Cu 130°)", "O3": "1 H at 1.50 Å (bonded to another atom) and 1 P at 1.52 Å", "O4": "1 H at 1.03 Å and 1 P at 1.59 Å"}, "lowest_mixture_of_other_formulas": [{"formula": "CH4", "space_group": "I-43m", "share_of_atoms": 0.397, "formation_energy_eV_per_atom": -0.258, "structure_is_from": "the Materials Project"}, {"formula": "NH4H2PO4", "space_group": "Fdd2", "share_of_atoms": 0.381, "formation_energy_eV_per_atom": -1.296, "structure_is_from": "the Materials Project"}, {"formula": "C", "share_of_atoms": 0.206}, {"formula": "Cu", "share_of_atoms": 0.016}], "energy_above_that_mixture_meV_per_atom": 127}, "structure": {"cell": {"a": 6.625, "b": 9.015, "c": 9.696, "alpha": 79.07, "beta": 83.19, "gamma": 74.16}, "sites": [["N", "2i", 0.1881, 0.9877, 0.8234], ["H", "2i", 0.0251, 0.0739, 0.2769], ["H", "2i", 0.017, 0.493, 0.8003], ["H", "2i", 0.0305, 0.4927, 0.6172], ["H", "2i", 0.0076, 0.2834, 0.0528], ["H", "2i", 0.0858, 0.3136, 0.7353], ["H", "2i", 0.1809, 0.9335, 0.4931], ["H", "2i", 0.1759, 0.7538, 0.3913], ["H", "2i", 0.2472, 0.2473, 0.0105], ["H", "2i", 0.2713, 0.5676, 0.493], ["H", "2i", 0.3324, 0.3303, 0.3896], ["H", "2i", 0.3559, 0.3347, 0.2056], ["H", "2i", 0.3506, 0.9465, 0.3065], ["H", "2i", 0.3597, 0.4612, 0.9375], ["H", "2i", 0.4247, 0.0429, 0.9078], ["H", "2i", 0.448, 0.6568, 0.3787], ["H", "2i", 0.452, 0.6148, 0.7128], ["Cu", "1a", 0, 0, 0], ["C", "2i", 0.0144, 0.5669, 0.2795], ["C", "2i", 0.1237, 0.9571, 0.7086], ["C", "2i", 0.248, 0.5632, 0.273], ["C", "2i", 0.2414, 0.9611, 0.581], ["C", "2i", 0.2889, 0.6404, 0.3908], ["C", "2i", 0.3803, 0.3935, 0.2885], ["C", "2i", 0.3753, 0.0196, 0.8137], ["C", "2i", 0.4358, 0.9973, 0.5678], ["C", "2i", 0.4981, 0.9744, 0.3103], ["P", "2i", 0.315, 0.6735, 0.1038], ["O", "2i", 0.1403, 0.2024, 0.0669], ["O", "2i", 0.2231, 0.8466, 0.1079], ["O", "2i", 0.2473, 0.6123, 0.9861], ["O", "2i", 0.4367, 0.3554, 0.9074]], "relaxed_in": "r²SCAN+rVV10", "before_relaxation": {"source": "a measured one from the Crystallography Open Database", "space_group": "P-1", "cell": {"a": 6.746, "b": 9.095, "c": 9.999, "alpha": 78.9, "beta": 81.43, "gamma": 74.33}, "sites": [["N", "2i", 0.1903, 0.985, 0.8226], ["H", "2i", 0.006, 0.0619, 0.2821], ["H", "2i", 0.0219, 0.4702, 0.7863], ["H", "2i", 0.0333, 0.474, 0.6247], ["H", "2i", 0.04, 0.268, 0.049], ["H", "2i", 0.0688, 0.3121, 0.7262], ["H", "2i", 0.1888, 0.9462, 0.5082], ["H", "2i", 0.2038, 0.7488, 0.379], ["H", "2i", 0.237, 0.237, 0.017], ["H", "2i", 0.2635, 0.5826, 0.4725], ["H", "2i", 0.3222, 0.3427, 0.3741], ["H", "2i", 0.336, 0.351, 0.2118], ["H", "2i", 0.3633, 0.9639, 0.3173], ["H", "2i", 0.3875, 0.4387, 0.9433], ["H", "2i", 0.4293, 0.0261, 0.8883], ["H", "2i", 0.4371, 0.6455, 0.3677], ["H", "2i", 0.4873, 0.6079, 0.7225], ["Cu", "1a", 0, 0, 0], ["C", "2i", 0.0082, 0.579, 0.2847], ["C", "2i", 0.1255, 0.96, 0.7104], ["C", "2i", 0.242, 0.5685, 0.2709], ["C", "2i", 0.2416, 0.9647, 0.5846], ["C", "2i", 0.291, 0.643, 0.3826], ["C", "2i", 0.3643, 0.3981, 0.2849], ["C", "2i", 0.3789, 0.0112, 0.8095], ["C", "2i", 0.436, 0.9964, 0.568], ["C", "2i", 0.4961, 0.9826, 0.3136], ["P", "2i", 0.3141, 0.6737, 0.1033], ["O", "2i", 0.1441, 0.2, 0.0594], ["O", "2i", 0.2133, 0.8447, 0.1016], ["O", "2i", 0.2398, 0.6082, 0.9933], ["O", "2i", 0.4472, 0.3552, 0.9158]]}}, "measured": ["Measured at 150 K: a = 6.746 Å, b = 9.095 Å, c = 9.999 Å, α = 78.90°, β = 81.43° and γ = 74.33° (Murugavel and Shanmugan, Dalton Transactions, 2008; COD 7004339). The relaxed volume is 5.4% smaller. In the measured cell, the relaxed fractional coordinates put every atom but H within 0.13 Å of its measured place, and every H within 0.27 Å. A measured place of H is often rough, above all where it was found with X-rays, which hardly see H and put it too near the atom that it is bonded to."], "notes_on_the_results": {"notes": ["DFT reaches this structure both by itself and after a learned potential has taken the relaxation's first steps. No distortion of lower symmetry was looked for, except any that an order of spins or orbitals brings, so the crystal may be unstable against one.", "Another state ties with parallel spins, which are shown by convention.", "The lowest orders that were compared lie within 1 meV per magnetic atom of each other, so in this method the crystal would order only below about 10 K, if at all, unless other pairs of spins couple more strongly.", "Its volume ends 5% smaller than in the measured structure from which it began. The calculation leaves out thermal and zero-point expansion.", "Through its 2 N and 4 O, Cu shares corners with 2 P. Through its 3 O, P shares a corner with 1 Cu. That count leaves out C.", "The strongest bonds, judged by their lengths, form chains, and the shortest contact between those is H–O at 1.50 Å. Between atoms other than H it is O–O at 2.52 Å.", "The magnetic order is undecided, since the lowest states are too close to rank with confidence.", "The band gap is indirect, from the zone-boundary point k = (0.5, 0.5, 0.5) to a point near k = (0.16, −0.37, 0.28). Both edges of the gap belong to the minority spin. The least direct gap within one spin lies at a point near k = (0.19, 0.58, 0.29). Here k is in the reciprocal axes of the conventional cell."]}, "run_times": {"relaxation_and_ground_state": ["The learned potential PET-MAD, first guess at the structure, which DFT may not use (63 atoms): 59 s on 4 vCPUs (AMD EPYC).", "r²SCAN+rVV10 single point, 17 runs: from 7 s (63 atoms, 18 k-points, light settings) to 30 s (126 atoms, 12 k-points, spin-polarised, light settings) on 16 vCPUs (AMD EPYC), summing to 5.0 min.", "r²SCAN+rVV10 relaxation, 5 runs (spin-polarised): from 37 s (63 atoms, 72 k-points, 2 steps) to 1.9 min (126 atoms, 40 k-points, 2 steps) on 16 vCPUs (AMD EPYC), summing to 5.2 min.", "r²SCAN+rVV10 single point with band energies, 3 runs (63 atoms, 80 k-points, spin-polarised): from 45 s (bands at 46 k-points) to 79 s (bands at 87 k-points) on 16 vCPUs (AMD EPYC), summing to 3.0 min.", "Together these used 3.6 vCPU-hours."]}}